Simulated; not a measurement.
{"formula": "Gd3ONSe2", "space_group": "C2/m", "property": "relaxed structure and formation energy", "method": {"name": "r²SCAN", "program": "dft", "known_error": "On compounds other than oxides and halides in our tests, it missed measured formation enthalpies by 0.06 eV per atom and volumes by 1.6% on average. Its competing phases and elements may have used any of our builds. Put on one zero, their energies agreed within 0.13 meV per atom in nine of ten, but about one magnetic run in fifty ended in another state."}, "notes": ["A learned potential took the relaxation's first steps, and DFT finished it. No distortion of lower symmetry was looked for, except any that an order of spins or orbitals brings, so the crystal may be unstable against one.", "The hull is built from a list of measured and predicted phases of these elements, in the same method. Most of those were relaxed by a learned potential and then loosely by DFT, which in a few left the potential's cell as it was.", "A label such as Gd1 counts that element's sites, in the structure's order.", "Our list of phases has no other structure of this formula, so none was compared.", "Its gap is called direct or indirect in the zone of the magnetic cell, which is twice as large as the crystal's primitive cell and folds its bands.", "The gap in r²SCAN is typically 20 to 30% too narrow, by our tests.", "r²SCAN can choose the wrong magnetic order, or give one to a crystal that really has none."], "caution": "Some of these results are doubtful; see the notes after them.", "values": {"formation_energy_eV_per_atom": -2.508, "energy_above_hull_meV_per_atom": 1, "cohesive_energy_eV_per_atom": 6.04, "band_gap_eV": 2.23, "gap_is_direct": false, "least_direct_gap_eV": 2.24, "density_g_per_cm3": 7.3, "volume_Å3_per_atom": 21.43, "magnetic_order": "antiferromagnetic", "kind_of_order_is_decided_in_this_method": false, "net_moment_μB_per_formula_unit": 0.0, "dimensions_of_bonding": 3, "is_polar": false, "nearest_neighbours_Å": {"Gd–N": 2.18, "Gd–O": 2.3, "Gd–Se": 2.87}, "neighbours": {"Gd1": "1 N at 2.24 Å, 2 O at 2.30 Å and 3 Se (1 at 2.96 and 2 at 3.04 Å)", "Gd2": "1 N at 2.18 Å and 5 Se (2 at 2.87, 2 at 2.89 and 1 at 3.26 Å) [GdNSe₅ octahedron, uneven bonds, angles 83 to 101°]", "Gd3": "2 O at 2.30 and 2.34 Å, 2 N at 2.37 Å and 3 Se (1 at 3.06 and 2 at 3.11 Å)", "O": "4 Gd (3 at 2.30 and 1 at 2.34 Å)", "N": "4 Gd (1 at 2.18, 1 at 2.24 and 2 at 2.37 Å)", "Se1": "6 Gd at 2.87 to 3.11 Å", "Se2": "5 Gd (2 at 2.89, 2 at 3.04 and 1 at 3.26 Å)"}, "shortest_distances_of_other_pairs_Å": {"Gd–Gd": 3.54}, "lowest_mixture_of_other_formulas": [{"formula": "Gd4N2Se3", "space_group": "C2/m", "share_of_atoms": 0.643, "formation_energy_eV_per_atom": -2.049, "structure_is_by_analogy": true}, {"formula": "Gd2O2Se", "space_group": "P-3m1", "share_of_atoms": 0.357, "formation_energy_eV_per_atom": -3.336, "structure_is_from": "the Materials Project"}], "energy_above_that_mixture_meV_per_atom": 1}, "structure": {"cell": {"a": 15.625, "b": 3.953, "c": 9.8, "beta": 97.49}, "sites": [["Gd", "4i", 0.0448, 0, 0.2611], ["Gd", "4i", 0.1963, 0, 0.6745], ["Gd", "4i", 0.3912, 0, 0.054], ["O", "4i", 0.4647, 0, 0.8608], ["N", "4i", 0.0972, 0, 0.8115], ["Se", "4i", 0.2124, 0, 0.1504], ["Se", "4i", 0.3714, 0, 0.5267]], "relaxed_in": "r²SCAN", "before_relaxation": {"source": "a calculated one from the Materials Project", "space_group": "C2/m", "cell": {"a": 15.682, "b": 3.968, "c": 9.833, "beta": 97.32}, "sites": [["Gd", "4i", 0.0439, 0, 0.2618], ["Gd", "4i", 0.1973, 0, 0.6747], ["Gd", "4i", 0.391, 0, 0.0541], ["O", "4i", 0.465, 0, 0.86], ["N", "4i", 0.098, 0, 0.812], ["Se", "4i", 0.2118, 0, 0.1505], ["Se", "4i", 0.3713, 0, 0.5258]]}}, "notes_on_the_results": {"notes": ["Through its 2 O, 1 N and 3 Se, Gd1 shares edges with 9 Gd, and corners with 4 Gd (Gd–N/Se–Gd 124 to 177°). Through its 1 N and 5 Se, Gd2 shares edges with 10 Gd, and corners with 5 Gd (Gd–N/Se–Gd 124 to 176°). Through its 2 O, 2 N and 3 Se, Gd3 shares edges with 12 Gd, and corners with 3 Gd.", "The formation energy is relative to ferromagnetic hcp Gd, O₂ molecules, N₂ molecules and trigonal Se.", "The relaxed crystal is itself among the listed phases, one from the Materials Project, and the Materials Project or the COD lists a sample in its space group.", "The magnetic order is undecided, since the lowest states are too close to rank with confidence."]}, "run_times": {"relaxation_and_ground_state": ["r²SCAN single point, 19 runs (14 atoms, spin-polarised): from 19 s to 31 s (both of those: 36 k-points, light settings) on 4 vCPUs (AMD EPYC), summing to 8.8 min.", "r²SCAN single point, 30 runs (spin-polarised): from 11 s (28 atoms, 18 k-points, light settings) to 44 s (14 atoms, 160 k-points) on 16 vCPUs (AMD EPYC), summing to 8.5 min.", "r²SCAN relaxation (14 atoms, 36 k-points, spin-polarised, 6 steps): 20 s on 16 vCPUs (AMD EPYC).", "r²SCAN single point with band energies, 2 runs (28 atoms, 80 k-points, spin-polarised): 64 s (bands at 62 k-points) and 73 s (bands at 16 k-points) on 16 vCPUs (AMD EPYC).", "Together these used 3.5 vCPU-hours."]}}